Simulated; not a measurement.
{"formula": "Sn3Se4", "space_group": "C2/m", "property": "relaxed structure and formation energy", "method": {"name": "r²SCAN+rVV10", "program": "dft", "known_error": "On compounds with a large volume per atom in our tests, it missed measured formation enthalpies by 0.06 eV per atom and volumes by 1.7% on average. Its competing phases and elements may have used any of our builds. Put on one zero, their energies agreed within 0.13 meV per atom in nine of ten, but about one magnetic run in fifty ended in another state."}, "notes": ["A learned potential took the relaxation's first steps, and DFT finished it. No distortion of lower symmetry was looked for, except any that an order of spins or orbitals brings, so the crystal may be unstable against one.", "The values with spin–orbit coupling rest on a further run, with no atom moved. All the others leave it out.", "The hull is built from a list of measured and predicted phases of these elements, in the same method. Most of those were relaxed by a learned potential and then loosely by DFT, which in a few left the potential's cell as it was.", "The states at the Fermi level are averaged over about 0.1 eV.", "A label such as Sn1 counts that element's sites, in the structure's order.", "The formation energy is relative to grey Sn and trigonal Se."], "caution": "Some of these results are doubtful; see the notes after them.", "values": {"formation_energy_eV_per_atom": -0.397, "energy_above_hull_meV_per_atom": 67, "cohesive_energy_eV_per_atom": 3.43, "band_gap_eV": 0.0, "states_at_fermi_level_per_eV_per_atom": 0.37, "unenhanced_sommerfeld_coefficient_mJ_per_K2_per_mol_of_atoms": 0.87, "density_g_per_cm3": 5.8, "volume_Å3_per_atom": 27.49, "magnetic_order": "none", "formation_energy_with_spin_orbit_eV_per_atom": -0.389, "band_gap_with_spin_orbit_eV": 0.0, "states_at_fermi_level_with_spin_orbit_per_eV_per_atom": 0.37, "dimensions_of_bonding": 3, "is_polar": false, "nearest_neighbours_Å": {"Sn–Se": 2.76}, "neighbours": {"Sn1": "6 Se (4 at 2.86 and 2 at 2.88 Å) [SnSe₆ octahedron, angles 86 to 94°]", "Sn2": "6 Se at 2.76 to 3.01 Å [SnSe₆ octahedron, angles 83 to 94°]", "Se1": "4 Sn (2 at 2.76, 1 at 2.88 and 1 at 2.90 Å)", "Se2": "5 Sn (2 at 2.86, 1 at 2.89 and 2 at 3.01 Å)"}, "shortest_distances_of_other_pairs_Å": {"Sn–Sn": 3.67}, "lowest_mixture_of_other_formulas": [{"formula": "SnSe", "space_group": "Pnma", "share_of_atoms": 0.571, "formation_energy_eV_per_atom": -0.478, "structure_is_from": "the Materials Project"}, {"formula": "SnSe2", "space_group": "P-3m1", "share_of_atoms": 0.429, "formation_energy_eV_per_atom": -0.443, "structure_is_from": "the Materials Project"}], "energy_above_that_mixture_meV_per_atom": 67}, "structure": {"cell": {"a": 15.447, "b": 3.996, "c": 6.934, "beta": 115.95}, "sites": [["Sn", "2a", 0, 0, 0], ["Sn", "4i", 0.2639, 0, 0.2762], ["Se", "4i", 0.125, 0, 0.4535], ["Se", "4i", 0.3735, 0, 0.0292]], "relaxed_in": "r²SCAN+rVV10", "before_relaxation": {"source": "a calculated one from the Alexandria database", "space_group": "C2/m", "cell": {"a": 15.577, "b": 4.061, "c": 7.068, "beta": 115.84}, "sites": [["Sn", "2a", 0, 0, 0], ["Sn", "4i", 0.2636, 0, 0.2788], ["Se", "4i", 0.1252, 0, 0.4522], ["Se", "4i", 0.3706, 0, 0.0228]]}}, "notes_on_the_results": {"notes": ["Through its 6 Se, Sn1 shares faces with 2 Sn, edges with 2 Sn, and corners with 12 Sn (Sn–Se–Sn 130 to 135°). Through its 6 Se, Sn2 shares a face with 1 Sn, edges with 6 Sn, and corners with 6 Sn (Sn–Se–Sn 130 to 135°).", "Another structure of this formula, one from Alexandria in space group R-3m, lies 27 meV per atom below the crystal. That structure has a formation energy of −0.423 eV per atom and 26.5 Å³ per atom, and is listed with 7 atoms in its primitive cell. On its own mesh of k-points, that structure's gap is zero in r²SCAN+rVV10.", "No moments survive from a start with parallel spins."]}, "run_times": {"relaxation_and_ground_state": ["The learned potential PET-MAD, first guess at the structure, which DFT may not use (7 atoms): 12 s on 4 vCPUs (Intel Xeon).", "r²SCAN+rVV10 single point, 2 runs (7 atoms): 6 s (160 k-points, light settings) and 13 s (48 k-points, spin-polarised) on 4 vCPUs (AMD EPYC).", "r²SCAN+rVV10 single point, 2 runs (7 atoms): 7 s (160 k-points, spin-polarised, light settings) and 10 s (480 k-points) on 16 vCPUs (AMD EPYC).", "r²SCAN+rVV10 relaxation (7 atoms, 192 k-points, 8 steps): 12 s on 16 vCPUs (AMD EPYC).", "r²SCAN+rVV10 single point with band energies (7 atoms, 240 k-points, bands at 296 k-points): 11 s on 16 vCPUs (AMD EPYC).", "r²SCAN+rVV10 single point with density of states (7 atoms, 135 k-points, 1,080-point k-mesh for the density of states): 8 s on 16 vCPUs (AMD EPYC).", "r²SCAN+rVV10+SOC single point with density of states (7 atoms, 135 k-points, 1,080-point k-mesh for the density of states): 21 s on 16 vCPUs (AMD EPYC).", "Together these used 20 vCPU-minutes."]}}